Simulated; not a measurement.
{"formula": "C18H16", "space_group": "C2/c", "property": "refractive index and optical absorption", "method": {"name": "r²SCAN+rVV10 by independent particles, moved to HSE06's gap, without excitons, local fields, phonons or spin–orbit coupling", "program": "dft", "known_error": "In our tests on three crystals of molecules or rare-gas atoms the refractive index was 6 to 9% too high, partly because their relaxed cells are denser than the measured ones."}, "notes": ["Local fields, which are strong in a molecule or a molecular ion, would lower the index most along its bonds, and can halve the birefringence.", "The onsets rest on HSE06's gap, which is too narrow in such crystals, and leave out excitons, which lower a real edge and so take back much of that error, or reverse it. In our two tests, that gap lay 0.3 and 0.4 eV above the measured edge of absorption.", "Coordinates of k are in the reciprocal axes of the conventional cell.", "The remaining notes are on the crystal's structure and ground state.", "In a crystal of molecules, the gap in r²SCAN+rVV10 was typically 35 to 45% narrower than by G₀W₀ in our tests."], "structure": {"cell": {"a": 13.423, "b": 5.242, "c": 16.443, "beta": 93.89}, "sites": [["C", "8f", 0.0719, 0.13, 0.1586], ["C", "8f", 0.11, 0.0386, 0.6033], ["C", "8f", 0.1277, 0.3245, 0.9077], ["C", "8f", 0.1292, 0.4595, 0.4713], ["C", "8f", 0.1311, 0.3241, 0.1941], ["C", "8f", 0.2093, 0.0137, 0.583], ["C", "8f", 0.2304, 0.348, 0.1756], ["C", "8f", 0.2313, 0.3206, 0.8792], ["C", "8f", 0.2336, 0.3462, 0.4749], ["H", "8f", -0.0052, 0.1102, 0.1739], ["H", "8f", 0.0623, 0.1861, 0.5766], ["H", "8f", 0.0726, 0.3151, 0.4547], ["H", "8f", 0.0719, 0.3585, 0.8571], ["H", "8f", 0.1003, 0.4571, 0.2363], ["H", "8f", 0.1093, 0.1405, 0.9343], ["H", "8f", 0.1122, 0.4668, 0.031], ["H", "8f", 0.2233, 0.0021, 0.7965]], "relaxed_in": "r²SCAN+rVV10", "starting_structure": "a measured one from the Crystallography Open Database"}, "values": {"refractive_index_at_long_wavelengths": 1.94, "electronic_permittivity": 3.77, "refractive_index_at_589_nm": 2.08, "refractive_index_at_589_nm_by_polarisation": {"at 38° from a": 1.88, "along b": 2.14, "at 34° from c": 2.21}, "birefringence_at_long_wavelengths": 0.236, "birefringence_at_589_nm": 0.334, "abbe_number": 6.8, "onset_of_direct_absorption_at_1_per_μm_eV": 3.29, "onset_above_band_gap_eV": 0.34, "onset_of_direct_absorption_at_10_per_μm_eV": 3.3, "direct_absorption_at_589_nm_per_μm": 0, "efficiency_of_an_ideal_solar_cell_0.5_μm_thick_by_direct_absorption_percent": 1.7}, "ground_state": {"method": "r²SCAN+rVV10", "program": "dft", "energy_above_hull_meV_per_atom": 133, "magnetic_order": "none"}, "notes_on_the_results": {"notes": ["Every transition is moved up by 0.63 eV, which makes the least direct gap 3.29 eV, as in HSE06. The band gap in HSE06 is 2.96 eV, and without phonons nothing is absorbed between the two.", "The transition across r²SCAN+rVV10's least direct gap, at a point near k = (1, 0.27, 0), is weak: its Kane energy 2|p|²/m is 0.96 eV, as a mean over polarisations. The first transition at that point whose mean Kane energy is 1 eV or more lies 0.10 eV higher. But absorption is strong just above that gap, so the transition across the least direct gap doesn't describe the edge.", "The polarisations' onsets lie close together: their spread, from where one reaches 1 per μm to where all do, is 0.06 eV.", "Up to 10 eV, the mean ε₂, smoothed by 0.1 eV, has 5 peaks, of which the lowest in energy and the most prominent are 13 at 3.4 eV, 1.8 at 4.9 eV, 3.1 at 5.9 eV and 1.0 at 7.7 eV.", "Sunlight (AM1.5G) offers 2.1 mA/cm² above the band gap of 2.96 eV, of which a film 500 nm thick on a mirror, with no reflection at its front, absorbs 0.7 by direct transitions. With only the radiative loss of a perfect absorber with that gap, a film's efficiency would be 1.7%. With so indirect a gap a real film also absorbs with a phonon's help, as silicon does, and could be far more efficient.", "The remaining notes are on the crystal's structure and ground state.", "Its volume ends 7% smaller than in the measured structure from which it began. The calculation leaves out thermal and zero-point expansion."]}, "run_times": {"this_property": ["HSE06 single point with band energies (68 atoms, 24 k-points, bands at 4 k-points): 36 s on 32 vCPUs (Intel Xeon).", "r²SCAN+rVV10 single point with independent-particle optics (68 atoms, 40 k-points, 20-point k-mesh for the optics, 238 bands, k·p interpolation between the k-points): 51 s on 16 vCPUs (Intel Xeon).", "r²SCAN+rVV10 single point with independent-particle optics (68 atoms, 40 k-points, 1 k-point for the optics, 91 empty bands): 42 s on 16 vCPUs (Intel Xeon).", "Together these used 44 vCPU-minutes."]}}